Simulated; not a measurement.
{"formula": "Nd2Ti2O5S2", "space_group": "I4/mmm", "property": "orbital make-up of the electronic states", "method": {"name": "r²SCAN, with Löwdin's projections of the states", "program": "our DFT code", "known_error": "In our tests on 61 crystals, our DFT code and VASP agreed within 0.05 eV on a centre and 1 point on a share nine times in ten, but another choice of orbitals often changes a share by 10 to 60% of itself, and typically moves a centre by 0.1 eV, or by 0.3 for an early metal's d and 0.7 for a metal's p."}, "notes": ["Our DFT code projects the states on free atoms' orbitals, made orthogonal by Löwdin's method, and our own script averages over energy, so counts and shares are approximate.", "A shell's centre is the mean energy of the middle 80% of its filled states, over all its element's atoms, and its marks are the means around their 10% and 90% points. Its count includes its share of the bonds, so a formally empty shell has one too.", "What a shell has below the lowest energy that is counted, as in the 2s bands of N, O and F, is left out, so its count can be short.", "Energies are from the valence-band top, and states are counted down to −12 eV. A shell may have gaps between its marks, so its centre is a mean and needn't be a level. Weight in a distant band can pull a mark far out, and the centre too.", "The shares of the highest filled and the lowest empty state are means over any states that are degenerate with them. Those within 0.3 eV can differ, since a flatter band nearby can outweigh that state.", "The rest of the states lies in shells that aren't named, such as most elements' outer s, or in no orbital, as between the atoms. Most metals' empty p shells aren't projected on, so their neighbours' counts and shares take in part of that weight.", "The d shell of Nd is wide enough to take in part of the neighbours' states, so its weight in the filled states can be too high.", "The remaining notes are on the crystal's structure and ground state.", "Nd is calculated as trivalent, with its 4f electrons held in the core, so their moment and levels are left out. Its PAW file is pslibrary's, regenerated with an added f projector that was set by agreement with VASP.", "The gap in r²SCAN is typically 20 to 30% too narrow, by our tests."], "values": {"filled_shells": {"Nd 5d": {"electrons_per_atom": 1.6, "centre_eV": -3.38, "lower_mark_eV": -9.4, "upper_mark_eV": -1.1}, "Ti 3d": {"electrons_per_atom": 2.0, "centre_eV": -4.59, "lower_mark_eV": -5.4, "upper_mark_eV": -2.8}, "O 2p": {"electrons_per_atom": 4.9, "centre_eV": -3.76, "lower_mark_eV": -5.3, "upper_mark_eV": -2.0}, "S 3p": {"electrons_per_atom": 4.7, "centre_eV": -1.62, "lower_mark_eV": -3.4, "upper_mark_eV": -0.6}}, "shares_within_0.3_eV_of_the_valence_band_top_percent": {"S 3p": 80, "O 2p": 10, "Nd 5d": 3, "Ti 3d": 1, "the rest": 5}, "shares_within_0.3_eV_of_the_conduction_band_bottom_percent": {"Ti 3d": 94, "O 2p": 3, "Nd 5d": 3}, "shares_of_the_highest_filled_state_percent": {"S 3p": 90, "O 2p": 5, "Nd 5d": 2, "the rest": 3}, "shares_of_the_lowest_empty_state_percent": {"Ti 3d": 97, "Nd 5d": 3}}, "structure": {"cell": {"a": 3.847, "c": 23.306}, "sites": [["Nd", "4e", 0, 0, 0.3349], ["Ti", "4e", 0, 0, 0.0769], ["O", "2a", 0, 0, 0], ["O", "8g", 0, 0.5, 0.0958], ["S", "4e", 0, 0, 0.2032]], "relaxed_in": "r²SCAN", "starting_structure": "a measured one from the Crystallography Open Database"}, "ground_state": {"method": "r²SCAN", "program": "our DFT code", "energy_above_hull_meV_per_atom": 0, "magnetic_order_without_4f_moments": "none"}, "run_times": {"this_property": ["Our DFT code, r²SCAN single point with density of states (11 atoms, 7×7×7 k-mesh, 15×15×15 k-mesh for the density of states): 21 s on 16 vCPUs (AMD EPYC)."]}}